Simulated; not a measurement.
{"material": "LaSc₀.₅Lu₀.₅O₃/SrSnO₃ on SrSnO₃(001)", "family": "junctions of perovskite oxides", "design": {"substrate": "SrSnO3", "face": "001", "first": "LaSc0.5Lu0.5O3", "second": "SrSnO3"}, "junction": "LaSc₀.₅Lu₀.₅O₃/SrSnO₃ on SrSnO₃(001)", "structure": "perovskite", "substrate": "SrSnO₃", "face": "(001)", "method": {"program": "dft", "version": "0.2.0 for most permittivities and relaxations of superlattices", "settings": "PAW at 520 eV. Each layer is relaxed in r²SCAN as a strained bulk crystal. Its band edges are those of a dielectric-dependent hybrid, which is PBE0 with its share of exact exchange set once to the inverse of the layer's electronic permittivity in r²SCAN. r²SCAN adds the shifts from a finer k-mesh and from spin–orbit coupling. The potentials at the atoms of an r²SCAN superlattice line up the two layers, whose middles are held while the interfaces relax, and the barriers are the mean of its two interfaces'."}, "check_against_measurements": {"summary": "The barrier for holes was compared with five measured junctions (Schafranek et al., 2011; Treske et al., 2015; Baniecki et al., 2017; Kim et al., 2019; Hoffmann et al., 2026), which are too few for a verdict. Two of the five are photoemission values that their authors think 0.3 and 0.4 eV too small, and two more junctions were left out since laboratories disagree. Its mean error was 0.58 eV in a value, more than the measured values' mean size of 0.34 eV, and 0.43 eV in a change between two junctions, which beats predicting no change (0.73 eV) only through one of the five. Two barriers calculated as 1.1 eV were measured as 0.16 and 0.30 eV, and one calculated as −0.54 eV as 0.15 eV. HSE06, which hadn't been chosen beforehand, did better on the same five, with 0.37 eV in a value and 0.16 eV in a change. The barrier for electrons did worse than predicting no change, with a mean error of 1.2 eV on six junctions, whose values were derived from valence offsets and gaps, or from tunnelling fits that their authors call underestimates (Kim et al., 2017 and 2019; Cho et al., 2021). Alloys and the gaps are unchecked.", "properties": {"barrier for holes": {"bar": "missed, with too few cases, an error in a change of 0.43 eV, against a bar of 0.35 and 0.73 for predicting no change, and an error in a value of 0.58 eV, against a bar of 0.17", "least_change_taken_as_resolved": "0.75 eV"}}, "failed": {"barrier for electrons": "an error in a change of 0.83 eV, against a bar of 0.13 and 0.27 for predicting no change"}}, "warnings": "An alloy is one small ordered cell, the interfaces are undoped, and the atoms don't vibrate. Whether a layer could be grown, or would relax its strain, separate or take another structure, is untested. Each bulk layer keeps a centre of inversion, so a ferroelectric is calculated unpolarised. The superlattice's free planes can polarise. In five junctions with a titanate, barring their moves in the plane changed the r²SCAN line-up by up to 0.05 eV. Relaxed in the DFT code's r²SCAN, eleven alloys' lattice constants lay from 0.1% below to 0.8% above the interpolated ones, so an alloy's strains can be out by that much. Two B cations in equal amounts are in rock-salt order, whose gap may be far from a random alloy's. The layers share an AO plane at one interface and a BO₂ plane at the other, and the barriers are the mean of the two. Those planes leave no charge even where the cations' valences differ, so any electron gas is left out.", "definitions": "The barrier for electrons is the second layer's conduction edge less the first's, and that for holes is the first's valence edge less the second's. Of the four methods, the last is the result, and the only one that the check against measurements speaks of. The substrate only sets the lattice in the plane. Strain is positive under tension, against a lattice that in an alloy is interpolated linearly between calculated ones.", "barriers_from_the_first_layer_into_the_second_eV": {"r²SCAN": {"electrons": -2.427, "holes": 0.582}, "HSE06": {"electrons": -2.994, "holes": 0.485}, "dielectric-dependent hybrid": {"electrons": -2.903, "holes": 0.685}, "that hybrid with spin–orbit coupling": {"electrons": -2.906, "holes": 0.857}}, "calculated_alignment": "staggered (type II)", "layers": [{"material": "LaSc₀.₅Lu₀.₅O₃", "is_an_ordered_model_of_an_alloy": true, "strains_along_the_cell_vectors_in_the_plane_percent": [-1.73, -1.73], "principal_strains_in_the_plane_percent": [-1.73, -1.73], "strain_along_the_growth_percent": 1.59, "mean_bonds_A": {"Sc–O": 2.101, "Lu–O": 2.185}, "warning": "The spin–orbit shift of a valence edge with Lu 4f in it is r²SCAN's, and is too large. In LaLuO₃ the DFT code gives 0.21 eV in r²SCAN, and 0.04 eV in the hybrid itself.", "mean_B_O_B_angles_degrees": {"in the plane": 145.1, "across the plane": 145.9}, "electronic_permittivity_r2scan": 4.52, "share_of_exact_exchange": 0.221, "orbitals_of_the_edges_r2scan": {"valence": {"O 2p": 0.741, "Lu 4f": 0.217, "La 5p": 0.007, "La 5d": 0.022, "La 4f": 0.006}, "conduction": {"O 2p": 0.024, "Sc 3d": 0.351, "Lu 5d": 0.161, "La 5d": 0.114, "La 4f": 0.348}}, "gap_eV": {"r²SCAN": 4.475, "HSE06": 6.051, "dielectric-dependent hybrid": 6.493, "that hybrid with spin–orbit coupling": 6.331}, "structure_before_relaxing_A": {"symbols": ["O", "O", "O", "O", "O", "O", "O", "O", "O", "O", "O", "O", "Sc", "Lu", "Lu", "Sc", "La", "La", "La", "La"], "cell": [[5.723, 0.0, 0.0], [0.0, 5.723, 0.0], [0.0, 0.0, 8.322904]], "positions": [[1.287675, 1.573825, -0.208082], [4.149175, 1.287675, 0.208082], [1.573825, 4.435325, -0.208082], [4.435325, 4.149175, 0.208082], [0.286137, 0.0, 2.080726], [2.575363, 2.8615, 2.080726], [1.287675, 1.573825, 4.369534], [4.149175, 1.287675, 3.95337], [1.573825, 4.435325, 4.369534], [4.435325, 4.149175, 3.95337], [-0.286137, 0.0, 6.242178], [3.147637, 2.8615, 6.242178], [0.0, 0.0, 0.0], [2.8615, 2.8615, 0.0], [0.0, 0.0, 4.161452], [2.8615, 2.8615, 4.161452], [2.8615, 0.0, 2.080726], [0.0, 2.8615, 2.080726], [2.8615, 0.0, 6.242178], [0.0, 2.8615, 6.242178]]}, "structure_after_relaxing_A": {"symbols": ["O", "O", "O", "O", "O", "O", "O", "O", "O", "O", "O", "O", "Sc", "Lu", "Lu", "Sc", "La", "La", "La", "La"], "cell": [[5.723, 0.0, 0.0], [0.0, 5.723, 0.0], [0.057995, 0.0, 8.367134]], "positions": [[1.165241, 1.690573, 7.876327], [4.05175, 1.120623, 0.497032], [1.729245, 4.602377, 7.870103], [4.615754, 4.032427, 0.490808], [0.623004, 0.202972, 2.049995], [2.267493, 3.064472, 2.133572], [1.219248, 1.740877, 4.680599], [3.997743, 1.170927, 3.69276], [1.783251, 4.552073, 4.674375], [4.561747, 3.982123, 3.686535], [5.157991, -0.202972, 6.31714], [3.513501, 2.658528, 6.233562], [-0.0, 0.0, -0.0], [2.8615, 2.8615, 0.0], [0.028997, 0.0, 4.183567], [2.890497, 2.8615, 4.183567], [2.9511, -0.241467, 2.100874], [-0.060603, 2.620033, 2.082693], [2.829895, 0.241467, 6.26626], [0.118597, 3.102967, 6.284442]]}}, {"material": "SrSnO₃", "is_an_ordered_model_of_an_alloy": false, "strains_along_the_cell_vectors_in_the_plane_percent": [0.0, 0.0], "principal_strains_in_the_plane_percent": [0.0, 0.0], "strain_along_the_growth_percent": -0.06, "mean_bonds_A": {"Sn–O": 2.06}, "mean_B_O_B_angles_degrees": {"in the plane": 158.3, "across the plane": 158.1}, "electronic_permittivity_r2scan": 3.98, "share_of_exact_exchange": 0.251, "orbitals_of_the_edges_r2scan": {"valence": {"O 2p": 0.992, "Sr 4p": 0.006}, "conduction": {"O 2s": 0.236, "O 2p": 0.208, "Sn 5s": 0.456, "Sr 4s": 0.007, "Sr 5s": 0.092}}, "gap_eV": {"r²SCAN": 2.631, "HSE06": 3.542, "dielectric-dependent hybrid": 4.276, "that hybrid with spin–orbit coupling": 4.281}, "structure_before_relaxing_A": {"symbols": ["O", "O", "O", "O", "O", "O", "O", "O", "O", "O", "O", "O", "Sn", "Sn", "Sn", "Sn", "Sr", "Sr", "Sr", "Sr"], "cell": [[5.723, 0.0, 0.0], [0.0, 5.723, 0.0], [0.0, 0.0, 8.094]], "positions": [[1.287675, 1.573825, -0.202339], [4.149175, 1.287675, 0.202339], [1.573825, 4.435325, -0.202339], [4.435325, 4.149175, 0.202339], [0.286166, 0.0, 2.0235], [2.575334, 2.8615, 2.0235], [1.287675, 1.573825, 4.249339], [4.149175, 1.287675, 3.844661], [1.573825, 4.435325, 4.249339], [4.435325, 4.149175, 3.844661], [-0.286166, 0.0, 6.0705], [3.147666, 2.8615, 6.0705], [0.0, 0.0, 0.0], [2.8615, 2.8615, 0.0], [0.0, 0.0, 4.047], [2.8615, 2.8615, 4.047], [2.8615, 0.0, 2.0235], [0.0, 2.8615, 2.0235], [2.8615, 0.0, 6.0705], [0.0, 2.8615, 6.0705]]}, "structure_after_relaxing_A": {"symbols": ["O", "O", "O", "O", "O", "O", "O", "O", "O", "O", "O", "O", "Sn", "Sn", "Sn", "Sn", "Sr", "Sr", "Sr", "Sr"], "cell": [[5.723, 0.0, 0.0], [0.0, 5.723, 0.0], [0.0, 0.0, 8.089537]], "positions": [[1.243903, 1.615774, 7.803698], [4.105403, 1.245726, 0.285839], [1.617597, 4.477274, 7.803698], [4.479097, 4.107226, 0.285839], [0.38416, 0.076092, 2.022384], [2.47734, 2.937592, 2.022384], [1.243903, 1.615774, 4.330608], [4.105403, 1.245726, 3.758929], [1.617597, 4.477274, 4.330608], [4.479097, 4.107226, 3.758929], [5.33884, -0.076092, 6.067153], [3.24566, 2.785408, 6.067153], [0.0, 0.0, -0.0], [2.8615, 2.8615, -0.0], [-0.0, 0.0, 4.044769], [2.8615, 2.8615, 4.044769], [2.892675, -0.151391, 2.022384], [-0.031175, 2.710109, 2.022384], [2.830325, 0.151391, 6.067153], [0.031175, 3.012891, 6.067153]]}}], "superlattice": {"thicknesses_A": {"LaSc₀.₅Lu₀.₅O₃": 23.0, "SrSnO₃": 26.3}, "atoms_held": [1, 3, 6, 8, 11, 14, 17, 20, 23, 26, 29, 31, 34, 36, 39, 42, 45, 48, 51, 53, 56, 59, 63, 66, 70, 73, 76, 79, 82, 85, 89, 92, 95, 98, 102, 105, 108, 111, 115, 118], "structure_before_relaxing_A": {"symbols": ["O", "O", "O", "O", "O", "O", "O", "O", "O", "O", "O", "O", "O", "O", "O", "O", "O", "O", "O", "O", "O", "O", "O", "O", "O", "O", "O", "O", "O", "O", "O", "O", "O", "Sc", "Sc", "Sc", "Lu", "Lu", "Lu", "Lu", "Lu", "Sc", "Sc", "Sc", "La", "La", "La", "La", "La", "La", "La", "La", "La", "La", "La", "O", "O", "O", "O", "O", "O", "O", "O", "O", "O", "O", "O", "O", "O", "O", "O", "O", "O", "O", "O", "O", "O", "O", "O", "O", "O", "O", "O", "O", "O", "O", "O", "O", "O", "O", "O", "O", "O", "O", "Sn", "Sn", "Sn", "Sn", "Sn", "Sn", "Sn", "Sn", "Sn", "Sn", "Sn", "Sn", "Sn", "Sr", "Sr", "Sr", "Sr", "Sr", "Sr", "Sr", "Sr", "Sr", "Sr", "Sr", "Sr", "Sr"], "cell": [[5.723, 0.0, 0.0], [0.0, 5.723, 0.0], [0.159486, 0.0, 49.300614]], "positions": [[1.266732, 1.690573, 48.809807], [1.165241, 1.690573, 7.876327], [1.223236, 1.690573, 16.243461], [4.109745, 1.120623, 8.864166], [4.16774, 1.120623, 17.2313], [1.830736, 4.602377, 48.803583], [1.729245, 4.602377, 7.870103], [1.78724, 4.602377, 16.237237], [4.673749, 4.032427, 8.857942], [4.731744, 4.032427, 17.225076], [0.623004, 0.202972, 2.049995], [0.680999, 0.202972, 10.417129], [0.738994, 0.202972, 18.784263], [2.267493, 3.064472, 2.133572], [2.325488, 3.064472, 10.500706], [2.383483, 3.064472, 18.86784], [1.219248, 1.740877, 4.680599], [1.277243, 1.740877, 13.047733], [1.335238, 1.740877, 21.414867], [3.997743, 1.170927, 3.69276], [4.055738, 1.170927, 12.059894], [4.113733, 1.170927, 20.427028], [1.783251, 4.552073, 4.674375], [1.841246, 4.552073, 13.041509], [1.899241, 4.552073, 21.408643], [4.561747, 3.982123, 3.686535], [4.619742, 3.982123, 12.053669], [4.677737, 3.982123, 20.420803], [5.157991, 5.520028, 6.31714], [5.215986, 5.520028, 14.684274], [3.513501, 2.658528, 6.233562], [3.571496, 2.658528, 14.600696], [3.629491, 2.658528, 22.96783], [0.0, 0.0, -0.0], [0.057995, 0.0, 8.367134], [0.11599, 0.0, 16.734268], [2.919495, 2.8615, 8.367134], [2.97749, 2.8615, 16.734268], [0.028997, 0.0, 4.183567], [0.086992, 0.0, 12.550701], [0.144987, 0.0, 20.917835], [2.890497, 2.8615, 4.183567], [2.948492, 2.8615, 12.550701], [3.006487, 2.8615, 20.917835], [2.9511, 5.481533, 2.100874], [3.009095, 5.481533, 10.468008], [3.06709, 5.481533, 18.835142], [5.662397, 2.620033, 2.082693], [5.720392, 2.620033, 10.449827], [5.778387, 2.620033, 18.816961], [2.829895, 0.241467, 6.26626], [2.88789, 0.241467, 14.633394], [0.118597, 3.102967, 6.284442], [0.176592, 3.102967, 14.651576], [0.234587, 3.102967, 23.01871], [1.403389, 1.615774, 24.746164], [1.403389, 1.615774, 32.835701], [1.403389, 1.615774, 40.925238], [4.264889, 1.245726, 25.317842], [4.264889, 1.245726, 33.407379], [4.264889, 1.245726, 41.496916], [4.105403, 1.245726, 0.285839], [1.777083, 4.477274, 24.746164], [1.777083, 4.477274, 32.835701], [1.777083, 4.477274, 40.925238], [4.638583, 4.107226, 25.317842], [4.638583, 4.107226, 33.407379], [4.638583, 4.107226, 41.496916], [4.479097, 4.107226, 0.285839], [0.543646, 0.076092, 27.054387], [0.543646, 0.076092, 35.143924], [0.543646, 0.076092, 43.233461], [2.636826, 2.937592, 27.054387], [2.636826, 2.937592, 35.143924], [2.636826, 2.937592, 43.233461], [1.403389, 1.615774, 29.362611], [1.403389, 1.615774, 37.452148], [1.403389, 1.615774, 45.541685], [4.264889, 1.245726, 28.790932], [4.264889, 1.245726, 36.880469], [4.264889, 1.245726, 44.970006], [1.777083, 4.477274, 29.362611], [1.777083, 4.477274, 37.452148], [1.777083, 4.477274, 45.541685], [4.638583, 4.107226, 28.790932], [4.638583, 4.107226, 36.880469], [4.638583, 4.107226, 44.970006], [5.498326, 5.646908, 23.009619], [5.498326, 5.646908, 31.099156], [5.498326, 5.646908, 39.188693], [5.498326, 5.646908, 47.27823], [3.405146, 2.785408, 31.099156], [3.405146, 2.785408, 39.188693], [3.405146, 2.785408, 47.27823], [0.159486, -0.0, 25.032003], [0.159486, -0.0, 33.12154], [0.159486, -0.0, 41.211077], [3.020986, 2.8615, 25.032003], [3.020986, 2.8615, 33.12154], [3.020986, 2.8615, 41.211077], [2.8615, 2.8615, -0.0], [0.159486, -0.0, 29.076772], [0.159486, -0.0, 37.166309], [0.159486, -0.0, 45.255846], [3.020986, 2.8615, 29.076772], [3.020986, 2.8615, 37.166309], [3.020986, 2.8615, 45.255846], [3.052161, 5.571609, 27.054387], [3.052161, 5.571609, 35.143924], [3.052161, 5.571609, 43.233461], [0.128311, 2.710109, 27.054387], [0.128311, 2.710109, 35.143924], [5.851311, 2.710109, 43.233461], [2.989811, 0.151391, 23.009619], [2.989811, 0.151391, 31.099156], [2.989811, 0.151391, 39.188693], [2.989811, 0.151391, 47.27823], [0.190661, 3.012891, 31.099156], [0.190661, 3.012891, 39.188693], [0.190661, 3.012891, 47.27823]]}, "structure_after_relaxing_A": {"symbols": ["O", "O", "O", "O", "O", "O", "O", "O", "O", "O", "O", "O", "O", "O", "O", "O", "O", "O", "O", "O", "O", "O", "O", "O", "O", "O", "O", "O", "O", "O", "O", "O", "O", "Sc", "Sc", "Sc", "Lu", "Lu", "Lu", "Lu", "Lu", "Sc", "Sc", "Sc", "La", "La", "La", "La", "La", "La", "La", "La", "La", "La", "La", "O", "O", "O", "O", "O", "O", "O", "O", "O", "O", "O", "O", "O", "O", "O", "O", "O", "O", "O", "O", "O", "O", "O", "O", "O", "O", "O", "O", "O", "O", "O", "O", "O", "O", "O", "O", "O", "O", "O", "Sn", "Sn", "Sn", "Sn", "Sn", "Sn", "Sn", "Sn", "Sn", "Sn", "Sn", "Sn", "Sn", "Sr", "Sr", "Sr", "Sr", "Sr", "Sr", "Sr", "Sr", "Sr", "Sr", "Sr", "Sr", "Sr"], "cell": [[5.723, 0.0, 0.0], [0.0, 5.723, 0.0], [0.159486, 0.0, 49.300614]], "positions": [[1.365372, 1.708606, 49.063282], [1.165241, 1.690573, 7.876327], [1.22578, 1.689958, 16.235032], [4.109745, 1.120623, 8.864166], [4.164668, 1.121545, 17.236576], [1.864183, 4.543253, 49.080583], [1.729245, 4.602377, 7.870103], [1.783113, 4.60195, 16.233164], [4.673749, 4.032427, 8.857942], [4.731174, 4.037528, 17.242678], [0.553272, 0.18735, 2.068553], [0.680999, 0.202972, 10.417129], [0.730743, 0.211142, 18.777599], [2.336642, 3.017648, 2.095126], [2.325488, 3.064472, 10.500706], [2.396059, 3.058055, 18.85929], [1.208638, 1.753926, 4.656383], [1.277243, 1.740877, 13.047733], [1.258066, 1.798381, 21.336234], [3.97325, 1.157473, 3.688434], [4.055738, 1.170927, 12.059894], [4.092825, 1.170785, 20.448951], [1.791706, 4.562127, 4.629255], [1.841246, 4.552073, 13.041509], [1.852717, 4.519192, 21.325378], [4.578337, 3.963304, 3.68424], [4.619742, 3.982123, 12.053669], [4.678852, 3.965865, 20.502393], [5.152593, 5.517026, 6.317479], [5.215986, 5.520028, 14.684274], [3.509526, 2.658469, 6.2242], [3.571496, 2.658528, 14.600696], [3.529258, 2.757384, 23.026132], [0.04942, 0.010584, -0.005916], [0.057995, 0.0, 8.367134], [0.111623, 0.005341, 16.734639], [2.919495, 2.8615, 8.367134], [2.979176, 2.864185, 16.735492], [0.006464, 0.004362, 4.183748], [0.086992, 0.0, 12.550701], [0.156005, 0.006228, 20.897032], [2.908807, 2.861963, 4.181328], [2.948492, 2.8615, 12.550701], [2.964657, 2.863589, 20.905091], [2.903169, 5.514896, 2.062207], [3.009095, 5.481533, 10.468008], [3.057934, 5.488533, 18.850264], [5.67386, 2.640674, 2.050971], [5.720392, 2.620033, 10.449827], [5.776076, 2.631146, 18.844806], [2.821644, 0.238936, 6.255089], [2.88789, 0.241467, 14.633394], [0.120016, 3.10158, 6.278193], [0.176592, 3.102967, 14.651576], [0.214975, 3.090944, 22.932397], [1.370963, 1.651926, 24.671098], [1.403389, 1.615774, 32.835701], [1.404038, 1.615742, 40.926116], [4.256073, 1.242976, 25.390743], [4.264889, 1.245726, 33.407379], [4.265014, 1.242025, 41.498465], [4.074456, 1.2608, 0.458641], [1.756779, 4.455974, 24.681285], [1.777083, 4.477274, 32.835701], [1.780122, 4.477829, 40.925631], [4.649807, 4.096478, 25.380885], [4.638583, 4.107226, 33.407379], [4.644834, 4.103278, 41.497522], [4.478236, 4.086932, 0.462079], [0.578154, 0.088228, 27.048377], [0.543646, 0.076092, 35.143924], [0.548833, 0.076864, 43.246821], [2.615021, 2.940351, 27.04604], [2.636826, 2.937592, 35.143924], [2.639068, 2.940454, 43.240512], [1.40827, 1.610971, 29.370094], [1.403389, 1.615774, 37.452148], [1.41995, 1.619248, 45.561246], [4.273259, 1.248016, 28.788825], [4.264889, 1.245726, 36.880469], [4.270281, 1.249877, 44.969288], [1.776914, 4.472834, 29.364303], [1.777083, 4.477274, 37.452148], [1.794671, 4.477919, 45.563065], [4.635479, 4.112642, 28.78564], [4.638583, 4.107226, 36.880469], [4.647882, 4.10259, 44.966906], [5.433847, 5.578768, 23.059858], [5.499025, 5.6448, 31.097023], [5.498326, 5.646908, 39.188693], [5.50918, 5.641654, 47.282702], [3.406743, 2.785704, 31.095581], [3.405146, 2.785408, 39.188693], [3.447351, 2.777677, 47.310815], [0.137688, 0.007824, 25.040626], [0.159486, 0.0, 33.12154], [0.162558, -0.001109, 41.218446], [3.046074, 2.86119, 25.022367], [3.020986, 2.8615, 33.12154], [3.022788, 2.860924, 41.217657], [2.844875, 2.871843, 0.032439], [0.165505, -0.001528, 29.076474], [0.159486, 0.0, 37.166309], [0.161763, 0.002057, 45.277461], [3.020294, 2.85747, 29.072411], [3.020986, 2.8615, 37.166309], [3.037144, 2.86349, 45.269357], [3.063079, 5.553869, 27.075852], [3.052161, 5.571609, 35.143924], [3.057295, 5.57026, 43.244113], [0.12808, 2.701973, 27.072957], [0.128311, 2.710109, 35.143924], [5.856903, 2.707307, 43.239483], [2.962298, 0.199976, 22.952524], [2.991663, 0.149721, 31.104976], [2.989811, 0.151391, 39.188693], [3.002784, 0.164999, 47.28182], [0.191142, 3.011904, 31.105031], [0.190661, 3.012891, 39.188693], [0.217487, 3.034919, 47.274878]]}}, "run_times": ["r²SCAN relaxation of a strained layer in the DFT code, 4 runs (20 atoms): 24 to 119 s each on 16 vCPUs (AMD EPYC).", "r²SCAN bands and permittivity of a strained layer in the DFT code, 2 runs (20 atoms): 63 to 82 s each on 16 vCPUs (AMD EPYC).", "r²SCAN, HSE06, dielectric-dependent hybrid and spin–orbit levels of a strained layer in the DFT code, 2 runs (20 atoms): 178 to 184 s each on 16 vCPUs (AMD EPYC, Intel Xeon).", "r²SCAN relaxation of the superlattice (120 atoms): 320 s on 16 vCPUs (AMD EPYC)."]}